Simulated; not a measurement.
{"formula": "EuCdGeSe4", "space_group": "Ama2", "property": "relaxed structure and ground state", "method": {"name": "PBE", "program": "dft", "in_general": "The crystal is relaxed with density functional theory in a plane-wave PAW code, using PBE, a GGA functional, with spin. DFT starts from a learned potential's guess (PET-MAD or PET-OMat) where that lies near the starting structure, and from the starting structure too where the guess goes far. A few collinear magnetic orders are tried wherever a moment survives, and the relaxation keeps the starting symmetry unless such an order lowers it. All this is at 0 K, for perfectly ordered crystals, without zero-point energy, spin–orbit coupling, a Hubbard U or long-range dispersion forces."}, "values": {"volume_Å3_per_atom": 28.01, "density_g_per_cm3": 5.53, "formation_energy_eV_per_atom": -0.881, "band_gap_eV": 0.13, "least_direct_gap_eV": 0.14, "magnetic_order": "antiferromagnetic", "net_spin_moment_μB_per_formula_unit": 0.0, "largest_atomic_spin_moment_μB": 6.8}, "structure": {"cell": {"a": 10.842, "b": 10.729, "c": 6.743}, "sites": [["Eu", "4a", 0, 0, 0], ["Cd", "4b", 0.25, 0.162, 0.439], ["Ge", "4b", 0.25, 0.2805, 0.9904], ["Se", "4b", 0.25, 0.0851, 0.8083], ["Se", "4b", 0.25, 0.4361, 0.7378], ["Se", "8c", 0.0724, 0.2671, 0.2064]], "relaxed_in": "PBE", "starting_structure": "a measured one from the Crystallography Open Database", "before_relaxation": {"space_group": "Ama2", "cell": {"a": 10.752, "b": 10.627, "c": 6.674}, "sites": [["Eu", "4a", 0, 0, 0], ["Cd", "4b", 0.25, 0.1682, 0.4393], ["Ge", "4b", 0.25, 0.2798, 0.9868], ["Se", "4b", 0.25, 0.0885, 0.8016], ["Se", "4b", 0.25, 0.4365, 0.7431], ["Se", "8c", 0.0749, 0.2696, 0.2008]]}}, "measured": ["The calculation began from the structure of COD 7701945 (Xing et al., Dalton Transactions, 2019, doi:10.1039/C9DT03755A)."], "notes_on_the_results": {"notes": ["Relaxed EuCdGeSe₄: space group Ama2, 14 atoms in the primitive cell, 28.01 Å³ per atom, 5.53 g/cm³", "Neighbours: Eu has 8 Se (2 at 3.14, 2 at 3.22 and 4 at 3.28 Å). Cd has 4 Se (1 at 2.62, 2 at 2.73 and 1 at 2.78 Å) [CdSe₄, with angles of 90, 95, 101 and 133°]. Ge has 4 Se (1 at 2.38, 2 at 2.42 and 1 at 2.43 Å) [GeSe₄ tetrahedron, angles 104 to 118°]. Se1 has 1 Ge at 2.43 Å, 1 Cd at 2.62 Å (Ge–Se–Cd 102°) and 2 Eu at 3.14 Å. Se2 has 1 Ge at 2.38 Å, 1 Cd at 2.78 Å (Ge–Se–Cd 105°) and 2 Eu at 3.22 Å. Se3 has 1 Ge at 2.42 Å, 1 Cd at 2.73 Å (Ge–Se–Cd 79°) and 2 Eu at 3.28 Å. The shortest Cd–Ge distance is 3.28 Å.", "Formation energy: −0.881 eV per atom, from bcc Eu (space group Im-3m, antiferromagnetic in PBE), hcp Cd (space group P6_3/mmc), Ge (space group Fd-3m) and trigonal Se (space group P3_121).", "Magnetism: antiferromagnetic, with no net moment. Spins are opposed in all of the Eu–Eu pairs at 5.42 Å and in none at 6.34 Å. The spins form alternating (100) layers, 5.4 Å apart. The pairs that Se bridges at over 140° are Eu–Se–Eu at 6.34 Å (150°), all parallel. The moments within atomic spheres, whose radii are about 0.4 of each atom's shortest bond and so grow with it, are Eu ±6.80 μB.", "This is the lowest state found from nine collinear starts. On the structure relaxed from parallel spins, rougher runs with fewer k-points give the states these energies in meV per Eu, by the share of Eu–Eu pairs that are opposed: all at 5.42 Å and half at 6.34 Å, −3.3; this order (all at 5.42 Å and none at 6.34 Å), −3.2; half at 5.42 Å and all at 6.34 Å, −2.9; none at 5.42 Å and all at 6.34 Å, −2.8; parallel, 0. With the full k-points, and relaxed only where that promised a gain, this state lies 3.6 meV per Eu below parallel spins. This order promised next to none, so its structure is the one to which the parallel start relaxed. The list leaves out further states, from −2.8 up.", "Band gap (PBE): 0.13 eV, indirect, from the zone-boundary point k = (0.5, 0, 0) to the zone-boundary point k = (0, 1, 0). The least direct gap is 0.14 eV, at the zone-boundary point k = (0, 1, 0). But PBE puts europium's filled 4f states too high, so the real gap may be much wider. Here k is in the reciprocal axes of the conventional cell."], "on_the_method": {"caveats": ["The least direct gap is 0.14 eV, at the zone-boundary point k = (0, 1, 0). But PBE puts europium's filled 4f states too high, so the real gap may be much wider."]}}, "run_times": {"this_calculation": ["The learned potential PET-OMat, first guess at the structure, which DFT may not use (14 atoms): 11 s on 4 vCPUs (AMD EPYC).", "PBE single point, 6 runs (14 atoms, spin-polarised): from 25 s (32 k-points) to 58 s (128 k-points, light settings) on 4 vCPUs (AMD EPYC), summing to 3.7 min.", "PBE single point, 10 runs (spin-polarised): from 11 s (14 atoms, 96 k-points, light settings) to 45 s (28 atoms, 64 k-points, light settings) on 16 vCPUs, summing to 4.4 min.", "PBE relaxation (14 atoms, 108 k-points, spin-polarised, 5 steps): 22 s on 16 vCPUs (AMD EPYC).", "PBE single point with band energies, 2 runs (14 atoms, 108 k-points, spin-polarised): 25 s (bands at 43 k-points) and 45 s (bands at 107 k-points) on 16 vCPUs (AMD EPYC).", "Together these used 1.8 vCPU-hours."]}}